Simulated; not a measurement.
{"material": "amorphous Ti₀.₆Si₀.₄O₂ on SiGe", "family": "amorphous insulators on silicon, germanium and other cubic channels", "design": {"channel": "SiGe", "host": "Ti", "guest": "Si", "share": 0.4, "nitrogen": 0}, "what": "one periodic stack of amorphous Ti₀.₆Si₀.₄O₂ and SiGe(001), with two interfaces", "formula": "Ti25Ge44O100Si61", "method": "A stack is periodic, with two abrupt interfaces on SiGe(001), and has no native oxide, interlayer, hydrogen or fixed charge. The insulator has just enough extra anions to take the electrons of the faces' cut bonds. The channel is an unstrained, ordered cell of eight atoms, and not a random alloy. The insulator was melted and quenched between the faces by the learned potential PET-MAD, with every mass set to 25 u, under restraints that keep the channel whole, its back bonds free of anions, the anions apart and the film unpolarised. Then r²SCAN relaxed it for up to about eight steps at one k-point, with the channel's inner planes held, and lined up the two sides by the potentials at their atoms. The insulator's edges are medians over 6 cells of the glass alone, which PET-MAD quenched and r²SCAN relaxed. They are from PBE0 with 1/ε∞ of exact exchange, in one snapshot of PET-MAD's zero-point and 300 K vibrations. The channel's edges are HSE06's at r²SCAN's lattice, with the valence edge raised as spin–orbit coupling raises r²SCAN's. The code is our DFT code, but for the channel's lattice and spin–orbit shift and the glass's ε∞, which are VASP's.", "check_against_measurements": {"summary": "This method failed its check, against internal photoemission from one group on 12 channels and photoemission from seven groups on silicon. Between channels, a change in the insulator's conduction edge over the channel's valence edge was 0.68 eV off (root mean square), where 0.5 was allowed and predicting no change gives 0.70. A change of insulator was 0.69 eV off for electrons, against 0.64, and 0.87 for holes, against 0.92. Without silica, both were about twice as far off as predicting no change. Against internal photoemission, the conduction edges of insulators other than silica lay 0.5 eV too low on silicon, on average, and 0.5 eV too high on germanium. Barriers for holes were 0.7 eV too high on average, and Al₂O₃'s and HfO₂'s on silicon 0.9 to 2.3 eV too high. Nine of the alloy channels weren't compared, SiGe among them. The channel's gap, which the barrier for electrons subtracts, is unchecked, as are the density, the permittivity and the bonds.", "properties": {}}, "caveats": ["The potential feels no long-range field, and it sets where the ions near the interface end up, and so the interface's dipole. Melting eight pairs again in r²SCAN moved their mean barriers by up to 0.7 eV, and the standard errors leave that out.", "A stack has a gap if r²SCAN gives it over 0.3 eV at its one k-point. The others are averaged in, and the mean is unsound if they are the majority.", "By our own rule, a cell is partly crystallised if its cations' strongest Bragg peak is over half a perfect crystal's. Glassy ones have 0.15 to 0.4 of it, and some lie between.", "The hybrid's gaps of these glasses can miss those of real films by about 2 eV either way. Silica's is 9.9 eV against a measured 8.9 (Afanas'ev and Stesmans, 2000)."], "this_stack": {"electron_barrier_ev": 0.467, "hole_barrier_ev": 4.771, "r2scan_gap_at_one_k_point_ev": 0.037}, "mean_of_all_stacks": {"electron_barrier_ev": 1.053, "hole_barrier_ev": 4.185, "percent_with_a_gap": 60.0}, "partly_crystallised": false, "strongest_bragg_peak_of_the_cations": 0.175, "mean_atom_of_the_channel_faces": {"bonds_to_insulator_anions": 2.188, "bonds_to_insulator_cations": 0.0, "bonds_along_the_face": 0.0, "share_with_under_four_bonds": 0.0}, "largest_force_left_ev_angstrom": 0.117, "quench_ps": 13.8, "structure_from_learned_potential": {"lattice_angstrom": [[11.106, 0.0, 0.0], [0.0, 11.106, 0.0], [0.0, 0.0, 32.416]], "sites_fractional": [["Si", 0.9432, 0.9606, 0.4438], ["Ge", 0.2768, 0.2679, 0.4248], ["Si", 0.9736, 0.4809, 0.429], ["Ge", 0.2737, 0.7809, 0.4252], ["Si", 0.4924, 0.9773, 0.4269], ["Ge", 0.778, 0.2634, 0.4224], ["Si", 0.5061, 0.4589, 0.4364], ["Ge", 0.7192, 0.6988, 0.4289], ["Si", 0.1204, 0.3768, 0.3877], ["Ge", 0.388, 0.121, 0.3843], ["Si", 0.1109, 0.8858, 0.3884], ["Ge", 0.389, 0.6126, 0.3911], ["Si", 0.6219, 0.3685, 0.3837], ["Ge", 0.8949, 0.1092, 0.3859], ["Si", 0.6232, 0.863, 0.3864], ["Ge", 0.8773, 0.6175, 0.3831], ["Si", 0.0061, 0.2483, 0.3433], ["Ge", 0.2438, 0.0007, 0.3439], ["Si", 0.0046, 0.7517, 0.3438], ["Ge", 0.2473, 0.5054, 0.3453], ["Si", 0.504, 0.2471, 0.3412], ["Ge", 0.7477, 0.9979, 0.3444], ["Si", 0.4998, 0.7429, 0.3437], ["Ge", 0.7437, 0.4975, 0.3414], ["Si", 0.1223, 0.125, 0.2998], ["Ge", 0.3778, 0.375, 0.2998], ["Si", 0.1223, 0.625, 0.2998], ["Ge", 0.3778, 0.875, 0.2998], ["Si", 0.6223, 0.125, 0.2998], ["Ge", 0.8778, 0.375, 0.2998], ["Si", 0.6223, 0.625, 0.2998], ["Ge", 0.8778, 0.875, 0.2998], ["Si", 0.0027, 0.0, 0.257], ["Ge", 0.2472, 0.25, 0.257], ["Si", 0.0027, 0.5, 0.257], ["Ge", 0.2472, 0.75, 0.257], ["Si", 0.5027, 0.0, 0.257], ["Ge", 0.7472, 0.25, 0.257], ["Si", 0.5027, 0.5, 0.257], ["Ge", 0.7472, 0.75, 0.257], ["Si", 0.1223, 0.375, 0.2141], ["Ge", 0.3778, 0.125, 0.2141], ["Si", 0.1223, 0.875, 0.2141], ["Ge", 0.3778, 0.625, 0.2141], ["Si", 0.6223, 0.375, 0.2141], ["Ge", 0.8778, 0.125, 0.2141], ["Si", 0.6223, 0.875, 0.2141], ["Ge", 0.8778, 0.625, 0.2141], ["Si", 0.0027, 0.25, 0.1713], ["Ge", 0.2472, 0.0, 0.1713], ["Si", 0.0027, 0.75, 0.1713], ["Ge", 0.2472, 0.5, 0.1713], ["Si", 0.5027, 0.25, 0.1713], ["Ge", 0.7472, 0.0, 0.1713], ["Si", 0.5027, 0.75, 0.1713], ["Ge", 0.7472, 0.5, 0.1713], ["Si", 0.1223, 0.125, 0.1285], ["Ge", 0.3778, 0.375, 0.1285], ["Si", 0.1223, 0.625, 0.1285], ["Ge", 0.3778, 0.875, 0.1285], ["Si", 0.6223, 0.125, 0.1285], ["Ge", 0.8778, 0.375, 0.1285], ["Si", 0.6223, 0.625, 0.1285], ["Ge", 0.8778, 0.875, 0.1285], ["Si", 0.997, 0.0085, 0.086], ["Ge", 0.2436, 0.2517, 0.0858], ["Si", 0.0069, 0.4987, 0.0843], ["Ge", 0.2438, 0.7508, 0.0846], ["Si", 0.5068, 0.0012, 0.0871], ["Ge", 0.7453, 0.2504, 0.0839], ["Si", 0.5014, 0.5075, 0.0847], ["Ge", 0.7518, 0.7416, 0.084], ["Si", 0.1142, 0.3646, 0.04], ["Ge", 0.3938, 0.1416, 0.0476], ["Si", 0.1185, 0.886, 0.0446], ["Ge", 0.3807, 0.6347, 0.0408], ["Si", 0.6222, 0.3844, 0.0418], ["Ge", 0.8883, 0.1414, 0.0404], ["Si", 0.6235, 0.8736, 0.045], ["Ge", 0.8944, 0.627, 0.039], ["Si", 0.987, 0.2741, 0.9825], ["Ge", 0.2723, 0.0044, 0.0104], ["Si", 0.9827, 0.7925, 0.9981], ["Ge", 0.2634, 0.4841, 0.0029], ["Si", 0.4791, 0.2856, 0.9999], ["Ge", 0.7633, 0.9899, 0.0048], ["Si", 0.4768, 0.792, 0.0003], ["Ge", 0.7773, 0.4784, 0.9989], ["Si", 0.4343, 0.5113, 0.8484], ["O", 0.3191, 0.9091, 0.6738], ["O", 0.7865, 0.3156, 0.6867], ["O", 0.0861, 0.7549, 0.8732], ["O", 0.2264, 0.7552, 0.4774], ["Ti", 0.6872, 0.6211, 0.8251], ["O", 0.5065, 0.5133, 0.6391], ["O", 0.0643, 0.7974, 0.5302], ["O", 0.4947, 0.1386, 0.8789], ["O", 0.8395, 0.846, 0.6768], ["O", 0.5748, 0.0188, 0.7963], ["Si", 0.6488, 0.1453, 0.7913], ["Ti", 0.0544, 0.2417, 0.5834], ["O", 0.317, 0.5695, 0.8256], ["O", 0.3786, 0.5281, 0.7087], ["O", 0.0882, 0.1897, 0.5327], ["O", 0.9073, 0.9067, 0.578], ["O", 0.1811, 0.5396, 0.753], ["Ti", 0.4626, 0.8649, 0.7005], ["O", 0.7854, 0.4105, 0.5283], ["Ti", 0.8455, 0.1574, 0.8665], ["O", 0.9628, 0.271, 0.8599], ["O", 0.6671, 0.787, 0.8341], ["O", 0.6825, 0.1748, 0.7441], ["O", 0.8128, 0.7554, 0.9091], ["O", 0.6075, 0.5872, 0.4461], ["O", 0.1343, 0.4438, 0.8676], ["Ti", 0.0918, 0.4874, 0.9215], ["O", 0.9571, 0.8176, 0.4566], ["O", 0.6744, 0.3776, 0.6084], ["Si", 0.271, 0.6767, 0.5858], ["O", 0.611, 0.9365, 0.6938], ["O", 0.3133, 0.3354, 0.6689], ["O", 0.6256, 0.5208, 0.7021], ["Ti", 0.1759, 0.5122, 0.8093], ["O", 0.1135, 0.9577, 0.916], ["O", 0.568, 0.0266, 0.4667], ["O", 0.8579, 0.3463, 0.9811], ["O", 0.1623, 0.2961, 0.7297], ["O", 0.5391, 0.225, 0.9598], ["O", 0.2404, 0.0914, 0.9657], ["Ti", 0.6745, 0.5147, 0.502], ["O", 0.7507, 0.5614, 0.8712], ["O", 0.284, 0.7932, 0.5563], ["O", 0.3872, 0.8398, 0.7502], ["Ti", 0.2298, 0.4546, 0.7089], ["Si", 0.2114, 0.8194, 0.6589], ["O", 0.1374, 0.8241, 0.796], ["Si", 0.4974, 0.5738, 0.6854], ["O", 0.6664, 0.9744, 0.8791], ["O", 0.2247, 0.1835, 0.4685], ["O", 0.8763, 0.1826, 0.582], ["Ti", 0.4176, 0.7386, 0.9091], ["O", 0.0919, 0.176, 0.8004], ["Si", 0.2022, 0.8375, 0.5172], ["O", 0.0515, 0.7603, 0.9552], ["O", 0.4382, 0.8463, 0.8671], ["Ti", 0.2584, 0.1796, 0.7705], ["O", 0.8, 0.975, 0.4581], ["O", 0.8696, 0.8777, 0.9875], ["Ti", 0.8089, 0.8741, 0.8714], ["O", 0.4201, 0.3685, 0.8579], ["Ti", 0.2247, 0.8691, 0.751], ["O", 0.3832, 0.1945, 0.7323], ["Ti", 0.8038, 0.343, 0.5768], ["O", 0.131, 0.6263, 0.583], ["O", 0.9539, 0.6486, 0.6344], ["Ti", 0.9874, 0.7606, 0.5825], ["O", 0.7355, 0.2154, 0.9022], ["O", 0.9618, 0.4372, 0.7695], ["O", 0.9204, 0.1962, 0.7381], ["O", 0.2851, 0.715, 0.634], ["O", 0.0843, 0.839, 0.6345], ["Si", 0.4562, 0.2325, 0.8432], ["O", 0.3766, 0.8949, 0.9915], ["Ti", 0.0294, 0.2866, 0.763], ["Si", 0.1313, 0.094, 0.933], ["O", 0.8988, 0.6648, 0.5518], ["O", 0.0209, 0.627, 0.8076], ["O", 0.5164, 0.7499, 0.9541], ["Ti", 0.0669, 0.5044, 0.6174], ["O", 0.0208, 0.0485, 0.4737], ["O", 0.5903, 0.5469, 0.5476], ["Ti", 0.2975, 0.256, 0.6169], ["O", 0.6814, 0.0245, 0.9593], ["O", 0.0096, 0.1438, 0.9568], ["O", 0.2655, 0.7706, 0.9227], ["O", 0.78, 0.667, 0.4821], ["Si", 0.7035, 0.062, 0.4816], ["O", 0.9443, 0.3974, 0.6001], ["Si", 0.4117, 0.2314, 0.6857], ["O", 0.9467, 0.6527, 0.726], ["Ti", 0.8015, 0.0255, 0.578], ["O", 0.3416, 0.1724, 0.8185], ["O", 0.0662, 0.3532, 0.9483], ["O", 0.385, 0.8902, 0.442], ["O", 0.7096, 0.9761, 0.6209], ["Ti", 0.9458, 0.6954, 0.495], ["O", 0.947, 0.561, 0.918], ["O", 0.5459, 0.2848, 0.6825], ["Si", 0.7955, 0.1914, 0.7134], ["O", 0.1588, 0.1537, 0.6108], ["Si", 0.1399, 0.101, 0.4964], ["O", 0.7146, 0.0403, 0.5311], ["O", 0.4476, 0.5877, 0.8906], ["O", 0.7325, 0.5579, 0.9531], ["O", 0.1443, 0.7882, 0.7042], ["Si", 0.0369, 0.7675, 0.8264], ["O", 0.5698, 0.4082, 0.4803], ["O", 0.8956, 0.0078, 0.8828], ["O", 0.8683, 0.3866, 0.4428], ["O", 0.5649, 0.2513, 0.81], ["O", 0.3892, 0.1438, 0.6464], ["O", 0.3751, 0.378, 0.9852], ["Si", 0.1285, 0.8143, 0.917], ["O", 0.3772, 0.3819, 0.4426], ["O", 0.8037, 0.0765, 0.6835], ["O", 0.2083, 0.5453, 0.9554], ["Ti", 0.4868, 0.4727, 0.5845], ["O", 0.2007, 0.3546, 0.8029], ["O", 0.0104, 0.5633, 0.4695], ["O", 0.7745, 0.139, 0.8168], ["Si", 0.9284, 0.5789, 0.7687], ["Si", 0.7381, 0.9534, 0.6697], ["O", 0.2181, 0.0274, 0.753], ["O", 0.3598, 0.57, 0.5741], ["O", 0.1278, 0.5046, 0.6683], ["Ti", 0.6132, 0.1278, 0.9226], ["Ti", 0.5634, 0.9188, 0.8414], ["O", 0.4997, 0.7186, 0.6833], ["Ti", 0.6543, 0.392, 0.6672], ["O", 0.7298, 0.201, 0.4707], ["O", 0.1714, 0.1762, 0.8936], ["Ti", 0.1219, 0.2716, 0.852], ["O", 0.9055, 0.8258, 0.8267], ["O", 0.4109, 0.3252, 0.5833], ["O", 0.5478, 0.5418, 0.8184], ["Ti", 0.9697, 0.7468, 0.6795], ["Si", 0.8104, 0.6078, 0.9146], ["O", 0.7912, 0.5972, 0.7832], ["O", 0.2121, 0.9828, 0.5138], ["O", 0.1639, 0.374, 0.5979]]}, "structure_after_r2scan": {"lattice_angstrom": [[11.106, 0.0, 0.0], [0.0, 11.106, 0.0], [0.0, 0.0, 32.416]], "sites_fractional": [["Si", 0.9469, 0.9618, 0.4396], ["Ge", 0.2756, 0.269, 0.4253], ["Si", 0.9699, 0.481, 0.4287], ["Ge", 0.2724, 0.7819, 0.4269], ["Si", 0.4908, 0.9764, 0.4259], ["Ge", 0.7751, 0.2638, 0.4234], ["Si", 0.5024, 0.4623, 0.434], ["Ge", 0.7155, 0.7001, 0.4272], ["Si", 0.1186, 0.375, 0.3887], ["Ge", 0.3866, 0.123, 0.3849], ["Si", 0.1107, 0.8817, 0.3886], ["Ge", 0.3832, 0.6153, 0.3908], ["Si", 0.6208, 0.3668, 0.3837], ["Ge", 0.8895, 0.113, 0.3848], ["Si", 0.6207, 0.8627, 0.3854], ["Ge", 0.875, 0.6177, 0.383], ["Si", 0.0051, 0.2482, 0.3432], ["Ge", 0.2431, 0.0003, 0.3443], ["Si", 0.0031, 0.7509, 0.3434], ["Ge", 0.2451, 0.5027, 0.3452], ["Si", 0.5029, 0.2464, 0.3409], ["Ge", 0.7461, 0.9971, 0.3437], ["Si", 0.4974, 0.7416, 0.3433], ["Ge", 0.7426, 0.4957, 0.3413], ["Si", 0.1223, 0.125, 0.2998], ["Ge", 0.3778, 0.375, 0.2998], ["Si", 0.1223, 0.625, 0.2998], ["Ge", 0.3778, 0.875, 0.2998], ["Si", 0.6223, 0.125, 0.2998], ["Ge", 0.8778, 0.375, 0.2998], ["Si", 0.6223, 0.625, 0.2998], ["Ge", 0.8778, 0.875, 0.2998], ["Si", 0.0027, 0.0, 0.257], ["Ge", 0.2472, 0.25, 0.257], ["Si", 0.0027, 0.5, 0.257], ["Ge", 0.2472, 0.75, 0.257], ["Si", 0.5027, 0.0, 0.257], ["Ge", 0.7472, 0.25, 0.257], ["Si", 0.5027, 0.5, 0.257], ["Ge", 0.7472, 0.75, 0.257], ["Si", 0.1223, 0.375, 0.2141], ["Ge", 0.3778, 0.125, 0.2141], ["Si", 0.1223, 0.875, 0.2141], ["Ge", 0.3778, 0.625, 0.2141], ["Si", 0.6223, 0.375, 0.2141], ["Ge", 0.8778, 0.125, 0.2141], ["Si", 0.6223, 0.875, 0.2141], ["Ge", 0.8778, 0.625, 0.2141], ["Si", 0.0027, 0.25, 0.1713], ["Ge", 0.2472, 0.0, 0.1713], ["Si", 0.0027, 0.75, 0.1713], ["Ge", 0.2472, 0.5, 0.1713], ["Si", 0.5027, 0.25, 0.1713], ["Ge", 0.7472, 0.0, 0.1713], ["Si", 0.5027, 0.75, 0.1713], ["Ge", 0.7472, 0.5, 0.1713], ["Si", 0.1223, 0.125, 0.1285], ["Ge", 0.3778, 0.375, 0.1285], ["Si", 0.1223, 0.625, 0.1285], ["Ge", 0.3778, 0.875, 0.1285], ["Si", 0.6223, 0.125, 0.1285], ["Ge", 0.8778, 0.375, 0.1285], ["Si", 0.6223, 0.625, 0.1285], ["Ge", 0.8778, 0.875, 0.1285], ["Si", 0.9978, 0.0081, 0.0862], ["Ge", 0.2445, 0.2515, 0.086], ["Si", 0.0073, 0.4982, 0.0846], ["Ge", 0.2448, 0.7505, 0.0853], ["Si", 0.5064, 0.001, 0.0871], ["Ge", 0.7456, 0.2503, 0.0842], ["Si", 0.502, 0.5058, 0.0846], ["Ge", 0.7517, 0.7416, 0.0847], ["Si", 0.1149, 0.3644, 0.0399], ["Ge", 0.3927, 0.1398, 0.0467], ["Si", 0.1202, 0.8854, 0.045], ["Ge", 0.3796, 0.6337, 0.0408], ["Si", 0.6214, 0.3809, 0.041], ["Ge", 0.8879, 0.1401, 0.0403], ["Si", 0.6232, 0.8718, 0.0451], ["Ge", 0.893, 0.6265, 0.0395], ["Si", 0.9861, 0.2699, 0.9855], ["Ge", 0.2719, 0.0023, 0.0098], ["Si", 0.9836, 0.7909, 0.0002], ["Ge", 0.2629, 0.4831, 0.0035], ["Si", 0.4767, 0.2831, 0.9991], ["Ge", 0.7665, 0.9863, 0.0073], ["Si", 0.4761, 0.79, 0.0013], ["Ge", 0.7772, 0.4767, 0.9999], ["Si", 0.4405, 0.5013, 0.8501], ["O", 0.3149, 0.907, 0.6727], ["O", 0.7713, 0.3091, 0.683], ["O", 0.0902, 0.7429, 0.8761], ["O", 0.2269, 0.7583, 0.4795], ["Ti", 0.6882, 0.6289, 0.8273], ["O", 0.4972, 0.5134, 0.6375], ["O", 0.0553, 0.7956, 0.5301], ["O", 0.4974, 0.1169, 0.8737], ["O", 0.8252, 0.8402, 0.6764], ["O", 0.5798, 0.0077, 0.7966], ["Si", 0.6491, 0.1357, 0.7894], ["Ti", 0.0409, 0.2414, 0.5813], ["O", 0.3231, 0.5561, 0.8259], ["O", 0.367, 0.5275, 0.707], ["O", 0.0785, 0.1953, 0.5301], ["O", 0.9074, 0.9082, 0.5802], ["O", 0.1773, 0.5306, 0.7548], ["Ti", 0.4555, 0.8641, 0.7001], ["O", 0.7762, 0.4147, 0.5275], ["Ti", 0.8395, 0.1572, 0.8662], ["O", 0.9543, 0.2733, 0.8598], ["O", 0.6712, 0.7953, 0.8381], ["O", 0.6792, 0.1641, 0.7417], ["O", 0.8177, 0.7567, 0.912], ["O", 0.5996, 0.5914, 0.4452], ["O", 0.1311, 0.4377, 0.8674], ["Ti", 0.0915, 0.482, 0.9226], ["O", 0.9559, 0.8177, 0.4555], ["O", 0.6578, 0.3747, 0.6055], ["Si", 0.2585, 0.6762, 0.5874], ["O", 0.6018, 0.9373, 0.6923], ["O", 0.2973, 0.334, 0.6674], ["O", 0.6118, 0.5121, 0.7012], ["Ti", 0.1796, 0.5034, 0.8106], ["O", 0.1061, 0.9499, 0.9174], ["O", 0.5691, 0.0253, 0.4651], ["O", 0.8584, 0.3465, 0.9814], ["O", 0.1521, 0.295, 0.7302], ["O", 0.5276, 0.2216, 0.957], ["O", 0.2402, 0.0861, 0.9639], ["Ti", 0.6659, 0.5203, 0.5006], ["O", 0.7536, 0.5673, 0.8724], ["O", 0.2704, 0.7961, 0.5594], ["O", 0.3837, 0.8458, 0.7506], ["Ti", 0.2183, 0.453, 0.7078], ["Si", 0.2046, 0.8154, 0.6615], ["O", 0.1442, 0.8198, 0.8003], ["Si", 0.4868, 0.5713, 0.684], ["O", 0.6687, 0.9731, 0.8846], ["O", 0.2288, 0.1823, 0.4695], ["O", 0.8633, 0.1808, 0.58], ["Ti", 0.4185, 0.7302, 0.9106], ["O", 0.0789, 0.178, 0.7997], ["Si", 0.1933, 0.8389, 0.5189], ["O", 0.0546, 0.7526, 0.958], ["O", 0.4429, 0.8367, 0.8682], ["Ti", 0.2489, 0.1797, 0.7702], ["O", 0.8007, 0.9729, 0.4536], ["O", 0.8739, 0.8786, 0.9875], ["Ti", 0.8097, 0.8712, 0.873], ["O", 0.4288, 0.3564, 0.8581], ["Ti", 0.221, 0.8689, 0.7536], ["O", 0.3694, 0.194, 0.7306], ["Ti", 0.7895, 0.3406, 0.5747], ["O", 0.1188, 0.6266, 0.5838], ["O", 0.9388, 0.6453, 0.6352], ["Ti", 0.9773, 0.7535, 0.5824], ["O", 0.7283, 0.2156, 0.9013], ["O", 0.9542, 0.4355, 0.7704], ["O", 0.9145, 0.1949, 0.7328], ["O", 0.2739, 0.7089, 0.6361], ["O", 0.0748, 0.8332, 0.6388], ["Si", 0.4564, 0.2205, 0.8408], ["O", 0.3797, 0.8951, 0.9913], ["Ti", 0.0163, 0.284, 0.7616], ["Si", 0.1263, 0.0878, 0.9332], ["O", 0.8869, 0.6657, 0.5505], ["O", 0.024, 0.6232, 0.8088], ["O", 0.5171, 0.7461, 0.9549], ["Ti", 0.0479, 0.5047, 0.618], ["O", 0.02, 0.0514, 0.4708], ["O", 0.5769, 0.5479, 0.5461], ["Ti", 0.28, 0.2554, 0.6142], ["O", 0.6869, 0.0343, 0.962], ["O", 0.0087, 0.1412, 0.9576], ["O", 0.2689, 0.7711, 0.925], ["O", 0.7724, 0.6705, 0.4811], ["Si", 0.7062, 0.0557, 0.4792], ["O", 0.9274, 0.3969, 0.5989], ["Si", 0.3944, 0.2293, 0.6835], ["O", 0.9463, 0.6514, 0.7273], ["Ti", 0.7965, 0.0199, 0.5769], ["O", 0.3392, 0.164, 0.8167], ["O", 0.065, 0.3492, 0.9493], ["O", 0.3819, 0.8931, 0.4421], ["O", 0.698, 0.967, 0.6181], ["Ti", 0.9402, 0.6975, 0.4935], ["O", 0.9477, 0.5583, 0.9199], ["O", 0.5303, 0.279, 0.6792], ["Si", 0.7872, 0.1857, 0.7094], ["O", 0.1441, 0.1498, 0.6075], ["Si", 0.1353, 0.1031, 0.4954], ["O", 0.7184, 0.0249, 0.5282], ["O", 0.4461, 0.5767, 0.8926], ["O", 0.7318, 0.5575, 0.954], ["O", 0.1454, 0.7871, 0.7078], ["Si", 0.0415, 0.7608, 0.8295], ["O", 0.5682, 0.4102, 0.4781], ["O", 0.894, 0.0113, 0.8821], ["O", 0.8649, 0.3872, 0.4433], ["O", 0.562, 0.2411, 0.8067], ["O", 0.3687, 0.1417, 0.6447], ["O", 0.3729, 0.3764, 0.9853], ["Si", 0.1295, 0.8076, 0.9196], ["O", 0.3728, 0.3883, 0.4422], ["O", 0.7966, 0.0721, 0.6791], ["O", 0.2093, 0.5414, 0.9549], ["Ti", 0.4749, 0.472, 0.5825], ["O", 0.2044, 0.3454, 0.8041], ["O", 0.0061, 0.5636, 0.4694], ["O", 0.7744, 0.1365, 0.8152], ["Si", 0.9282, 0.5796, 0.7702], ["Si", 0.7278, 0.9487, 0.6669], ["O", 0.2035, 0.0269, 0.7532], ["O", 0.3482, 0.5712, 0.5744], ["O", 0.1117, 0.5036, 0.6694], ["Ti", 0.6133, 0.1221, 0.9237], ["Ti", 0.5595, 0.9306, 0.8468], ["O", 0.4933, 0.7164, 0.6838], ["Ti", 0.6384, 0.3873, 0.6646], ["O", 0.7325, 0.197, 0.4717], ["O", 0.1616, 0.1667, 0.892], ["Ti", 0.1132, 0.2689, 0.8523], ["O", 0.9112, 0.8215, 0.8298], ["O", 0.3967, 0.3256, 0.5819], ["O", 0.5539, 0.5391, 0.821], ["Ti", 0.9592, 0.7453, 0.6794], ["Si", 0.8125, 0.6082, 0.9166], ["O", 0.7926, 0.6046, 0.7857], ["O", 0.201, 0.9845, 0.5155], ["O", 0.1483, 0.3707, 0.5979]]}, "definitions": "The barrier for holes is the channel's valence edge less the insulator's, and that for electrons is the insulator's conduction edge less the channel's. By our own rule, the glass's valence edge passes over one filled level for every 20 anions, which in oxides usually puts it 0.2 to 0.7 eV under the highest, and with nitrogen can put it further. Its conduction edge passes over up to as many empty levels that are spread over fewer than ten atoms.", "run_times": ["r²SCAN and HSE06 on the channel's crystal in our DFT code (8 atoms): 40 s on 16 vCPUs (AMD EPYC).", "melt, quench and vibrations of the glass with PET-MAD, 6 runs (105 atoms): 3,016 to 3,149 s each on 4 vCPUs (AMD EPYC).", "r²SCAN relaxation of the glass in our DFT code, 6 runs (105 atoms): 225 to 812 s each on 16 vCPUs (AMD EPYC, Intel Xeon).", "levels of the glass in our DFT code, once with HSE06 and twice with dielectric-dependent PBE0, 6 runs (105 atoms): 251 to 456 s each on 16 vCPUs (AMD EPYC, Intel Xeon).", "melt and quench of the insulator on the channel with PET-MAD, 10 runs (230 atoms): 856 to 1,502 s each on 16 vCPUs (AMD EPYC).", "r²SCAN relaxation of the stack in our DFT code, 10 runs (230 atoms): 197 to 857 s each on 16 vCPUs (AMD EPYC, Intel Xeon)."]}